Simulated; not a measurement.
{"material": "amorphous Ta₅₈Si₂₉Zr₁₃ oxide", "family": "optical oxide films and glasses", "design": {"base": "Ta", "second": "Si", "second_percent": 29, "third": "Zr", "third_percent": 13, "fourth": null, "fourth_percent": 0}, "nominal_atomic_percent": {"O": 69.6, "Si": 8.81, "Ta": 17.63, "Zr": 3.95}, "method": "One cell of this glass, which learned potentials quenched from the melt and DFT then relaxed. One cell's values scatter about the glass's. Springs kept the hot anions from pairing. So fast a quench leaves more disorder than a real glass has, and the composition may really crystallise or unmix. VASP then calculated the cells in r²SCAN+rVV10 at one k-point, without spin. A cell counts as relaxed if no force is over 0.15 eV/Å. A learned potential proposes how the ions follow a strain or a field, and directions in which it slides are pinned. That can leave one cell's modulus a fifth too high. The moduli are Voigt's averages, an upper bound. Neighbours are counted within 1.32 times the cation's usual distance to its three nearest anions, and their means are over the cations. The mean bond length averages each kind of bond's median. The formation energy is from the elements' crystals and molecules, whose runs had their own cutoff and k-meshes, with no correction. The electrons' responses are plain r²SCAN's. The spectrum is of independent electrons on a finer mesh, with the empty bands raised by HSE06's shift. Tauc's line is fitted where α is 30,000 to 200,000 per cm, and no gap is given where it ends well below the cells' lowest transitions. The index is at 633 nm, from ε∞ in a finite field, with that spectrum's dispersion.", "check_against_measurements": {"summary": "Against measurements on dense films and bulk glasses of oxides and oxynitrides, this method's mean error, and its root-mean-square error in a change, were: density 1% low and 5% (45 cases); Young's modulus 18% low and 21% (29 cases); index 1% high and 3% (34 cases); dielectric constant κ 3% low and 37% (76 cases); Tauc gap 13% low and 23% (31 cases, and 1 with no value). Over amorphous materials of all sorts, they were 1% high and 2% for 50 bond lengths, and 1% high and 13% for 53 coordination numbers. No formation energy or thermal conductivity was compared.", "properties": {"density": {"bar": "met", "least_change_taken_as_resolved": "12%"}, "Young's modulus": {"bar": "missed, with an error in a change of 21% (23% among films), against a bar of 11% and 64% for predicting no change", "least_change_taken_as_resolved": "26%"}, "refractive index": {"bar": "missed, with an error in a change of 4.1% among films, against a bar of 3.5% and 19% for predicting no change", "least_change_taken_as_resolved": "7%"}, "dielectric constant κ": {"bar": "missed, with an error in a change of 37% (45% among films), against a bar of 15% and 90% for predicting no change", "least_change_taken_as_resolved": "57%"}, "Tauc gap": {"bar": "missed, with an error in a change of 23%, against a bar of 9% and 39% for predicting no change", "least_change_taken_as_resolved": "26%"}, "mean bond length": {"bar": "missed, with an error in a change of 2.7% among films, against a bar of 2% and 22% for predicting no change", "least_change_taken_as_resolved": "4%"}, "mean coordination number": {"bar": "missed, with an error in a change of 13% (15% among films), against a bar of 10% and 69% for predicting no change", "least_change_taken_as_resolved": "17%"}}}, "atoms_in_the_cell": {"O": 71, "Si": 9, "Ta": 18, "Zr": 4}, "density_g_per_cm3": 5.33, "youngs_modulus_gpa": 66.498, "mean_coordination": 5.0, "mean_bond_length_angstrom": 1.884, "formation_energy_ev_per_atom": -3.032, "static_dielectric_constant": 10.914, "refractive_index": 1.853, "tauc_gap_ev": 5.023, "bulk_modulus_gpa": 45.799, "shear_modulus_gpa": 26.43, "electronic_dielectric_constant": 3.323, "hse06_gap_between_levels_at_gamma_ev": 4.958, "failures": [], "structure_from_the_learned_potential": {"cubic_cell_side_angstrom": 11.683, "positions_angstrom": {"O": [[6.079, 3.579, 6.671], [9.186, 8.81, 11.48], [3.468, 1.994, 9.494], [4.939, 6.064, 1.963], [9.543, 9.675, 2.351], [3.238, 10.9, 6.904], [8.054, 3.349, 9.129], [9.339, 4.282, 5.172], [8.768, 11.642, 4.238], [1.318, 2.338, 1.472], [2.177, 6.931, 10.73], [7.227, 1.729, 11.583], [8.458, 11.603, 9.213], [3.613, 9.321, 0.452], [5.064, 6.615, 4.695], [11.509, 4.769, 10.101], [2.203, 6.873, 7.73], [7.08, 5.025, 0.145], [6.34, 9.313, 2.62], [5.53, 9.577, 7.37], [10.093, 9.635, 5.146], [0.894, 9.451, 0.539], [2.629, 7.503, 2.484], [11.148, 2.495, 3.442], [11.29, 11.676, 5.056], [8.517, 1.401, 2.105], [6.237, 8.549, 0.014], [10.513, 0.062, 7.542], [11.089, 10.345, 10.063], [3.594, 10.956, 9.772], [11.187, 2.531, 6.374], [4.839, 6.037, 7.602], [11.109, 7.531, 4.299], [5.361, 0.805, 7.581], [11.432, 7.518, 9.93], [7.693, 7.263, 1.585], [9.665, 0.64, 11.495], [8.338, 9.982, 7.03], [6.303, 0.396, 3.067], [1.88, 6.659, 4.994], [10.748, 2.058, 9.334], [4.296, 8.364, 9.353], [9.633, 5.011, 8.127], [3.462, 3.186, 0.235], [5.455, 3.439, 10.247], [6.172, 10.603, 9.945], [0.782, 9.63, 3.19], [3.326, 8.522, 5.992], [4.672, 1.709, 4.986], [0.605, 8.529, 6.382], [1.489, 4.854, 0.791], [4.98, 6.323, 10.798], [11.544, 0.274, 2.328], [4.06, 4.384, 5.106], [1.427, 3.778, 5.212], [2.52, 1.803, 6.537], [3.43, 10.514, 2.689], [7.413, 5.905, 6.265], [7.589, 10.953, 0.801], [9.251, 3.702, 11.286], [3.006, 3.962, 2.8], [7.755, 0.725, 6.64], [3.083, 4.532, 9.63], [11.319, 5.571, 5.914], [9.748, 7.528, 6.608], [0.111, 5.089, 3.49], [1.874, 1.473, 3.845], [11.39, 7.15, 0.732], [7.35, 2.163, 4.536], [1.342, 0.427, 8.413], [5.036, 10.277, 5.046]], "Si": [[2.015, 7.66, 6.381], [10.824, 8.312, 5.704], [0.34, 6.236, 4.556], [7.783, 1.027, 3.482], [3.834, 3.32, 10.331], [0.655, 1.624, 2.744], [4.265, 9.767, 6.419], [8.267, 0.714, 0.637], [2.342, 3.599, 1.329]], "Ta": [[10.893, 10.535, 3.4], [10.155, 0.228, 9.677], [5.539, 5.421, 6.094], [9.277, 5.687, 6.489], [0.665, 6.056, 11.246], [11.153, 3.711, 4.862], [6.163, 1.865, 6.083], [7.973, 9.069, 1.239], [3.206, 0.466, 8.427], [7.25, 3.433, 10.804], [10.004, 3.739, 9.617], [6.07, 6.569, 0.565], [11.065, 8.741, 11.194], [2.272, 9.178, 1.8], [4.77, 9.543, 10.599], [9.276, 11.26, 6.161], [2.93, 2.741, 4.911], [5.224, 10.574, 3.256]], "Zr": [[6.776, 10.972, 8.102], [0.588, 0.919, 6.585], [3.659, 5.922, 3.459], [3.52, 6.44, 9.252]]}}, "structure_relaxed_by_dft": {"cubic_cell_side_angstrom": 11.601, "positions_angstrom": {"O": [[6.127, 3.624, 6.564], [9.089, 8.644, 11.351], [3.363, 2.0, 9.512], [4.932, 5.882, 2.015], [9.451, 9.543, 2.273], [3.04, 10.98, 6.633], [8.031, 3.351, 9.031], [9.283, 4.079, 5.554], [8.771, 0.015, 4.1], [1.265, 2.383, 1.645], [2.172, 7.025, 10.739], [7.11, 1.577, 11.329], [8.423, 0.125, 8.972], [3.658, 9.337, 0.343], [5.036, 6.674, 4.722], [11.479, 4.605, 10.353], [2.121, 6.836, 7.665], [7.062, 4.957, 0.076], [6.191, 9.225, 2.485], [5.336, 9.68, 7.238], [9.902, 9.524, 5.019], [0.868, 9.475, 0.426], [2.742, 7.552, 2.45], [10.912, 2.44, 3.543], [11.218, 11.463, 4.968], [8.453, 1.406, 1.931], [6.227, 8.369, 11.548], [10.543, 11.57, 7.393], [10.949, 10.131, 9.807], [3.797, 10.892, 9.533], [11.316, 2.308, 6.348], [4.792, 5.951, 7.67], [10.932, 7.435, 4.248], [5.317, 0.889, 7.456], [11.317, 7.29, 9.906], [7.6, 7.141, 1.651], [9.607, 0.49, 11.315], [8.242, 9.941, 6.911], [6.28, 0.406, 2.984], [1.802, 6.631, 4.924], [10.743, 2.032, 9.25], [4.338, 8.238, 9.212], [9.675, 5.125, 8.358], [3.434, 3.111, 0.36], [5.338, 3.45, 10.168], [6.359, 10.37, 9.798], [0.797, 9.491, 3.097], [3.217, 8.51, 5.923], [4.644, 1.785, 4.865], [0.541, 8.527, 6.286], [1.661, 4.943, 1.008], [4.846, 6.213, 10.786], [11.461, 0.271, 2.312], [4.039, 4.458, 5.182], [1.423, 3.876, 5.307], [2.628, 1.918, 6.606], [3.307, 10.598, 2.52], [7.395, 5.955, 6.376], [7.495, 10.808, 0.762], [9.127, 3.462, 11.285], [3.031, 3.867, 2.959], [7.722, 0.764, 6.46], [2.884, 4.529, 9.744], [11.194, 5.552, 5.917], [9.676, 7.507, 6.651], [0.039, 4.953, 3.5], [1.712, 1.472, 4.064], [11.385, 7.157, 0.828], [7.325, 2.226, 4.364], [1.402, 0.381, 8.339], [4.89, 10.223, 4.856]], "Si": [[1.928, 7.629, 6.311], [10.669, 8.252, 5.641], [0.268, 6.15, 4.504], [7.762, 1.06, 3.338], [3.728, 3.322, 10.366], [0.551, 1.626, 2.872], [4.1, 9.819, 6.241], [8.194, 0.635, 0.506], [2.357, 3.571, 1.482]], "Ta": [[10.821, 10.396, 3.315], [10.14, 0.202, 9.471], [5.542, 5.478, 6.128], [9.244, 5.649, 6.668], [0.743, 6.023, 11.317], [11.077, 3.614, 5.011], [6.172, 1.926, 5.925], [7.896, 8.932, 1.212], [3.281, 0.576, 8.306], [7.161, 3.338, 10.66], [9.988, 3.68, 9.682], [6.015, 6.433, 0.583], [10.963, 8.645, 11.046], [2.266, 9.171, 1.67], [4.855, 9.433, 10.434], [9.248, 11.199, 6.028], [2.924, 2.845, 4.949], [5.123, 10.552, 3.078]], "Zr": [[6.739, 10.928, 7.95], [0.838, 0.686, 6.424], [3.646, 5.952, 3.494], [3.41, 6.403, 9.218]]}}, "run_times": ["melt and quench on the learned potential PET-MAD-S 1.6 (with VASP's single points, to correct its pressure), 6 runs (102 atoms): 6,006 to 14,005 s each on 4 vCPUs (AMD EPYC).", "r²SCAN+rVV10 relaxation in VASP, 6 runs (102 atoms): 381 to 3,544 s each on 16 vCPUs (AMD EPYC, Intel Xeon).", "r²SCAN response to a field in VASP, 4 runs (102 atoms): 2,069 to 3,937 s each on 16 vCPUs (AMD EPYC).", "r²SCAN+rVV10 force constants in VASP, 4 runs (102 atoms): 415 to 775 s each on 16 vCPUs (AMD EPYC).", "r²SCAN+rVV10 elastic constants in VASP, 5 runs (102 atoms): 509 to 1,485 s each on 16 vCPUs (AMD EPYC, Intel Xeon).", "HSE06 levels in VASP, 4 runs (102 atoms): 176 to 338 s each on 16 vCPUs (AMD EPYC, Intel Xeon).", "r²SCAN optical spectrum in VASP, 4 runs (102 atoms): 667 to 1,078 s each on 16 vCPUs (AMD EPYC).", "r²SCAN+rVV10 elastic constants in VASP, with no result: 889 s on 16 vCPUs (AMD EPYC).", "r²SCAN response to a field in VASP (again, by damped steps, as the Born charges had missed their sum rule) (102 atoms): 2,712 s on 16 vCPUs (AMD EPYC)."]}